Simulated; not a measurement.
{"formula": "LaFe2AsN", "space_group": "Cmcm", "property": "orbital make-up of the electronic states", "method": {"name": "r²SCAN, with Löwdin's projections of the states", "program": "our DFT code", "known_error": "In our tests on 61 crystals, our DFT code and VASP agreed within 0.05 eV on a centre and 1 point on a share nine times in ten, but another choice of orbitals often changes a share by 10 to 60% of itself, and typically moves a centre by 0.1 eV, or by 0.3 for an early metal's d and 0.7 for a metal's p."}, "notes": ["Our DFT code projects the states on free atoms' orbitals, made orthogonal by Löwdin's method, and our own script averages over energy, so counts and shares are approximate.", "A shell's centre is the mean energy of the middle 80% of its filled states, over all its element's atoms, and its marks are the means around their 10% and 90% points. Its count includes its share of the bonds, so a formally empty shell has one too.", "What a shell has below the lowest energy that is counted, as in the 2s bands of N, O and F, is left out, so its count can be short.", "Energies are from the Fermi level, and states are counted down to −12 eV, or −17 for As 4s. A shell may have gaps between its marks, so its centre is a mean and needn't be a level. Weight in a distant band can pull a mark far out, and the centre too.", "Densities of states are of both spins, and are converged to about 5%, except beside narrow peaks and in dips. Those at the Fermi level are averaged over about 0.1 eV, so beside a steep edge they take in its tail.", "The rest of the states lies in shells that aren't named, such as most elements' outer s, or in no orbital, as between the atoms. Most metals' empty p shells aren't projected on, so their neighbours' counts and shares take in part of that weight.", "The d shell of La is wide enough to take in part of the neighbours' states, so its weight in the filled states and at the Fermi level can be too high.", "The f shell of La is empty in the free atom, so its count is mixed in from other states, and its weight in the filled states and at the Fermi level depends much on the projection.", "The remaining notes are on the crystal's structure and ground state.", "r²SCAN can give a metal moments that are too large, or that the real one lacks, and can choose the wrong order."], "structure": {"cell": {"a": 3.733, "b": 11.125, "c": 7.447}, "sites": [["La", "4c", 0, 0.4615, 0.25], ["Fe", "8f", 0, 0.1702, 0.0452], ["As", "4c", 0, 0.7333, 0.25], ["N", "4a", 0, 0, 0]], "relaxed_in": "r²SCAN", "starting_structure": "a calculated one from the Materials Project"}, "values": {"filled_shells": {"La 5d": {"electrons_per_atom": 1.8, "centre_eV": -3.43, "lower_mark_eV": -5.9, "upper_mark_eV": -1.1}, "La 4f": {"electrons_per_atom": 0.2, "centre_eV": -2.54, "lower_mark_eV": -5.3, "upper_mark_eV": -0.6}, "Fe 3d": {"electrons_per_atom": 6.6, "centre_eV": -3.29, "lower_mark_eV": -5.4, "upper_mark_eV": -1.1}, "As 4s": {"electrons_per_atom": 1.5, "centre_eV": -12.37, "lower_mark_eV": -12.9, "upper_mark_eV": -9.4}, "As 4p": {"electrons_per_atom": 3.9, "centre_eV": -4.52, "lower_mark_eV": -6.6, "upper_mark_eV": -1.9}, "N 2p": {"electrons_per_atom": 4.1, "centre_eV": -4.14, "lower_mark_eV": -5.9, "upper_mark_eV": -2.0}}, "states_at_the_fermi_level_per_eV_per_atom": 0.31, "mean_states_per_eV_per_atom_in_ranges_from_the_fermi_level": {"−1.5 to 0 eV": 0.39, "−0.3 to 0 eV": 0.37, "0 to 0.3 eV": 0.51, "0 to 1.5 eV": 0.92}, "shares_at_the_fermi_level_percent": {"Fe 3d": 69, "La 5d": 13, "N 2p": 5, "As 4p": 4, "La 4f": 3, "As 4s": 1, "the rest": 5}, "states_at_the_fermi_level_per_eV_per_atom_of_its_element": {"La 5d": 0.2, "La 4f": 0.046, "Fe 3d": 0.53, "As 4s": 0.01, "As 4p": 0.067, "N 2p": 0.074}}, "ground_state": {"method": "r²SCAN", "program": "our DFT code", "energy_above_hull_meV_per_atom": 3, "magnetic_order": "antiferromagnetic"}, "notes_on_the_results": {"notes": ["Within 1.5 eV of the Fermi level the density of states, per eV and atom and averaged over about 0.1 eV, is highest (1.36) at +1.10 eV. It stays above half of that from +0.38 to +1.38 eV. Within 1.5 eV of the Fermi level it is lowest (0.024) at −0.65 eV."]}, "run_times": {"this_property": ["Our DFT code, r²SCAN single point with density of states (20 atoms, 200 k-points, 972-point k-mesh for the density of states, spin-polarised): 56 s on 16 vCPUs (AMD EPYC)."]}}